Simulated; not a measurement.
{"formula": "Rb3CeU2Se6", "space_group": "C2/m", "property": "magnetic ground state among collinear orders", "method": {"name": "r²SCAN+rVV10", "program": "dft", "known_error": "On compounds of Ce, Yb and the actinides in our tests, it told rightly whether a magnet has a net moment or is an antiferromagnet in 29 of 41, and gave moments to 30 of 43 that have no magnetic order. Its competing phases and elements may have used any of our builds. Put on one zero, their energies agreed within 0.13 meV per atom in nine of ten, but about one magnetic run in fifty ended in another state."}, "notes": ["The moments are spins alone, and a site's is that within a sphere whose radius is about 0.4 of its atom's shortest bond.", "A label such as Se1 counts that element's sites, in the structure's order.", "The values with spin–orbit coupling rest on a further run, with no atom moved and the spins started along c. All the others leave it out. A small change in Ce's spin doesn't show that the coupling matters little.", "r²SCAN leaves the 4f electron of trivalent Ce at the Fermi level, which can make an insulator a metal. A partly filled 4f shell has several states in r²SCAN, and a calculation can end in one that is up to 0.1 eV per atom above the lowest.", "A partly filled 5f shell has several states in r²SCAN, and a calculation can end in one that is up to 0.1 eV per atom above the lowest, with another gap and another ranking of the magnetic orders.", "The moments on uranium are the spins alone, without the orbital moment, which opposes the spin and is usually as large or larger. The real moments on uranium, and their order, may be quite different, or they may vanish.", "r²SCAN puts the filled 5f levels of uranium too high and the empty ones too low, so the real gap may be much wider than r²SCAN's.", "The ground state's two gaps alone don't show whether spin–orbit coupling has inverted the bands.", "With spin–orbit coupling a gap in r²SCAN+rVV10 is usually too narrow, unless the bands are inverted, so it needn't be nearer the real one than the gap without.", "The moment on Ce is the spin alone, without the orbital moment, which opposes the spin and is usually larger."], "caution": "Some of these results are doubtful; see the notes after them.", "structure": {"cell": {"a": 7.539, "b": 13.058, "c": 8.293, "beta": 107.65}, "sites": [["Rb", "2a", 0, 0, 0], ["Rb", "4g", 0, 0.3345, 0], ["Ce", "2d", 0, 0.5, 0.5], ["U", "4h", 0, 0.167, 0.5], ["Se", "4i", 0.2311, 0, 0.7024], ["Se", "8j", 0.2358, 0.3319, 0.7031]], "relaxed_in": "r²SCAN+rVV10", "starting_structure": "a calculated one from the Alexandria database"}, "values": {"magnetic_order": "ferromagnetic", "kind_of_order_is_decided_in_this_method": false, "net_moment_μB_per_formula_unit": 7.0, "magnetisation_T": 0.21, "site_moments_μB": {"Ce": 1.09, "U": 2.67, "Se1": -0.03, "Se2": -0.03}, "with_spin_orbit": {"sizes_of_spin_moments_μB": {"Ce": 1.09, "U": 2.53}, "net_spin_moment_μB_per_formula_unit": 6.77}, "without_it_on_the_same_k_points": {"sizes_of_spin_moments_μB": {"Ce": 1.09, "U": 2.67}, "net_spin_moment_μB_per_formula_unit": 7.0}, "list_of_orders_from_another_structure_or_filling": [{"order": "spins opposed in half of the U–U pairs at 4.35 Å, half at 8.28 Å and 1/3 of the Ce–U pairs at 4.35 Å", "energy_meV_per_magnetic_atom": -42}, {"order": "spins opposed in half of the U–U pairs at 4.35 Å, half at 8.28 Å and 2/3 of the Ce–U pairs at 4.35 Å", "energy_meV_per_magnetic_atom": -40}, {"order": "spins opposed in all of the U–U pairs at 4.35 Å, none at 8.28 Å and 1/3 of the Ce–U pairs at 4.35 Å", "energy_meV_per_magnetic_atom": -35}, {"order": "Ce opposed to U (spins opposed in none of the U–U pairs at 4.35 Å, none at 8.28 Å and all of the Ce–U pairs at 4.35 Å)", "energy_meV_per_magnetic_atom": -34}, {"order": "parallel spins", "energy_meV_per_magnetic_atom": 0}]}, "ground_state": {"method": "r²SCAN+rVV10", "program": "dft", "energy_above_hull_meV_per_atom": 0}, "notes_on_the_results": {"notes": ["By their coarse meshes of k-points, the list's energies can be several meV off.", "The magnetic order is undecided, since an order that lay near or below parallel spins in rougher runs has no final run on this structure. The values are for the lowest that has one.", "This is the lowest state found from 14 collinear starts. The list's distances and energies, per Ce or U atom, are from rougher runs with fewer k-points, on the structure to which parallel spins first relaxed. With the two compared states relaxed and with the full k-points, the best other state, with Ce opposed to U, lies 13.4 meV per Ce or U atom higher. The list leaves out further states, from −34 up.", "Parallel spins gain 74 meV per Ce or U atom by a distortion that changes the crystal's symmetry, to which an opposed order led. Much of that gain may come from another filling of the f orbitals, and not from the atoms' moves.", "Another order, which lay 35 meV per Ce or U atom below parallel spins in the rougher runs, has no final run on this state's structure. So their lead may be smaller.", "The list is from before parallel spins gained 74 meV per Ce or U atom, so its differences hold much of that gain, and aren't couplings of the spins."]}}